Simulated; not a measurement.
{"formula": "Y2NbPt3Ge4", "space_group": "P-4m2", "property": "relaxed structure and formation energy", "method": {"name": "r²SCAN", "program": "dft", "known_error": "On alloys and other crystals with few anions or none in our tests, it missed measured formation enthalpies by 0.05 eV per atom and volumes by 1.5% on average. Its competing phases and elements may have used any of our builds. Put on one zero, their energies agreed within 0.13 meV per atom in nine of ten, but about one magnetic run in fifty ended in another state."}, "notes": ["A learned potential took the relaxation's first steps, and DFT finished it. No distortion of lower symmetry was looked for, except any that an order of spins or orbitals brings, so the crystal may be unstable against one.", "The values with spin–orbit coupling rest on a further run, with no atom moved and the spins started along c. All the others leave it out.", "The hull is built from a list of measured and predicted phases of these elements, in the same method. Most of those were relaxed by a learned potential and then loosely by DFT, which in a few left the potential's cell as it was.", "In our tests the cohesive energies of 22 transition metals missed by 0.4 eV per atom on average, and a compound carries its elements' errors in proportion.", "The states at the Fermi level are averaged over about 0.1 eV.", "A label such as Pt1 counts that element's sites, in the structure's order.", "Our list of phases has no other structure of this formula, so none was compared."], "caution": "Some of these results are doubtful; see the notes after them.", "values": {"formation_energy_eV_per_atom": -0.855, "energy_above_hull_meV_per_atom": 83, "cohesive_energy_eV_per_atom": 5.58, "band_gap_eV": 0.0, "states_at_fermi_level_per_eV_per_atom": 0.36, "unenhanced_sommerfeld_coefficient_mJ_per_K2_per_mol_of_atoms": 0.85, "density_g_per_cm3": 10.1, "volume_Å3_per_atom": 18.85, "magnetic_order": "antiferromagnetic", "kind_of_order_is_decided_in_this_method": false, "net_moment_μB_per_formula_unit": 0.0, "formation_energy_with_spin_orbit_eV_per_atom": -0.846, "band_gap_with_spin_orbit_eV": 0.0, "states_at_fermi_level_with_spin_orbit_per_eV_per_atom": 0.43, "dimensions_of_bonding": 3, "is_polar": false, "nearest_neighbours_Å": {"Pt–Ge": 2.45, "Nb–Ge": 2.6, "Y–Pt": 3.2}, "neighbours": {"Y": "6 Pt (4 at 3.20 and 2 at 3.48 Å), 8 Ge (4 at 3.21 and 4 at 3.33 Å) and 2 Nb at 3.48 Å", "Nb": "4 Ge at 2.60 Å, 4 Pt at 2.96 Å and 4 Y at 3.48 Å", "Pt1": "4 Ge at 2.60 Å, 4 Nb at 2.96 Å and 4 Y at 3.48 Å", "Pt2": "5 Ge (1 at 2.45 and 4 at 2.51 Å) and 4 Y at 3.20 Å", "Ge1 and Ge2": "4 Pt at 2.51 Å, 4 Ge at 2.96 Å and 4 Y at 3.33 Å [distorted cuboctahedron]", "Ge3": "3 Pt (1 at 2.45 and 2 at 2.60 Å), 2 Nb at 2.60 Å and 4 Y at 3.21 Å"}, "lowest_mixture_of_other_formulas": [{"formula": "YPt2Ge2", "space_group": "P2_1/c", "share_of_atoms": 0.5, "formation_energy_eV_per_atom": -0.951, "structure_is_by_analogy": true}, {"formula": "YPtGe", "space_group": "Pmmn", "share_of_atoms": 0.3, "formation_energy_eV_per_atom": -1.237, "structure_is_by_analogy": true}, {"formula": "Nb5Ge3", "space_group": "I4/mcm", "share_of_atoms": 0.114, "formation_energy_eV_per_atom": -0.555, "structure_is_from": "Alexandria"}, {"formula": "NbGe2", "space_group": "P6_222", "share_of_atoms": 0.086, "formation_energy_eV_per_atom": -0.329, "structure_is_from": "the Materials Project"}], "energy_above_that_mixture_meV_per_atom": 83}, "structure": {"cell": {"a": 4.187, "c": 10.751}, "sites": [["Y", "2g", 0, 0.5, 0.2591], ["Nb", "1a", 0, 0, 0], ["Pt", "1b", 0.5, 0.5, 0], ["Pt", "2g", 0, 0.5, 0.6284], ["Ge", "1c", 0.5, 0.5, 0.5], ["Ge", "1d", 0, 0, 0.5], ["Ge", "2g", 0, 0.5, 0.8563]], "relaxed_in": "r²SCAN", "before_relaxation": {"source": "a calculated one from the Alexandria database", "space_group": "P-4m2", "cell": {"a": 4.197, "c": 10.937}, "sites": [["Y", "2g", 0, 0.5, 0.2557], ["Nb", "1a", 0, 0, 0], ["Pt", "1b", 0.5, 0.5, 0], ["Pt", "2g", 0, 0.5, 0.632], ["Ge", "1c", 0.5, 0.5, 0.5], ["Ge", "1d", 0, 0, 0.5], ["Ge", "2g", 0, 0.5, 0.8571]]}}, "notes_on_the_results": {"notes": ["The formation energy is relative to hcp Y (ferromagnetic in r²SCAN, unlike the real metal; the moments lower that metal by about 40 meV per Y atom), bcc Nb, fcc Pt and diamond Ge.", "The magnetic order is undecided, since the lowest states are too close to rank with confidence. Only some starts reach its moments, and DFT often gives such a metal moments that the real one lacks, so this one's may not be real."]}, "run_times": {"relaxation_and_ground_state": ["The learned potential PET-MAD, first guess at the structure, which DFT may not use (10 atoms): 10 s on 4 vCPUs (AMD EPYC).", "r²SCAN single point, 10 runs (10 atoms): from 11 s (196 k-points, light settings) to 45 s (196 k-points, spin-polarised, light settings) on 4 vCPUs, summing to 4.7 min.", "r²SCAN single point, 7 runs (20 atoms, spin-polarised): from 17 s (98 k-points, light settings) to 68 s (128 k-points, light settings) on 16 vCPUs, summing to 5.0 min.", "r²SCAN relaxation (10 atoms, 196 k-points, 6 steps): 28 s on 4 vCPUs (AMD EPYC).", "r²SCAN single point with band energies (20 atoms, 288 k-points, bands at 77 k-points, spin-polarised): 56 s on 16 vCPUs (AMD EPYC).", "r²SCAN single point with density of states (20 atoms, 50 k-points, 400-point k-mesh for the density of states, spin-polarised): 55 s on 16 vCPUs (AMD EPYC).", "r²SCAN+SOC single point with density of states, 2 runs (20 atoms, 50 k-points, 400-point k-mesh for the density of states): 1.9 min each on 16 vCPUs (AMD EPYC).", "r²SCAN+SOC single point with density of states (20 atoms, 50 k-points, 400-point k-mesh for the density of states): 22 min on 16 vCPUs (AMD EPYC).", "Together these used 9.0 vCPU-hours."]}}